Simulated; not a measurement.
{"capacitor": "A film of wurtzite Al₀.₆₇Sc₀.₃₃N (0001), 8 cation planes thick, at the polar bulk's lattice, on Pt(111) and under Ti-ended TiN(111)", "model": "It's a periodic stack at 0 K, which starts as one domain with abrupt, coherent interfaces, though the search may move their outermost anions. The two electrodes' slabs touch across the cell's boundary, which shorts the capacitor. The cell's area is 27.6 Å², each plane has 3 of the film's cations, and the electrodes are strained onto it. The alloy is one ordered arrangement, with the same composition in every layer, and its rarer cations in zigzag chains of neighbours across the film, so its gap can differ from a random alloy's. Unless a change is named, the film starts stoichiometric, in whole bilayers. Polarisation is counted from the flat, layered form's, so it points to the metal-polar face.", "method": "Plane-wave PAW DFT in VASP 6.6.1 at 520 eV, with 6 irreducible k-points, Gaussian smearing of 0.15 eV and no spin. For each face the learned potential PET-MAD proposed structures, from a basin-hopping search of the registry and the outermost atoms' places, at one orientation of the electrode. Where it found several low ones, they were ranked by three DFT steps each, in a film of 6 cation planes whose middle was held as in the bulk. PET-MAD alone chose the two electrodes' registry on each other. The whole stack's atoms and its third cell vector were then relaxed in r²SCAN+rVV10, with PET-MAD proposing the steps. Every other method is a single point on that structure. A barrier is the distance from the Fermi level to the film's band edge, extrapolated to its outermost cations along the straight line of the electrostatic potential at its middle's atoms, whose slope is the field. In a polar (001) fluorite that line is fitted with a tail from each face, which falls to 31% a plane, so its field is the one that the middle would have without the faces' distortions. r²SCAN+rVV10's edges are those of a crystal that repeats the film's middle, on a Γ-centred mesh and without spin–orbit coupling. Each other method's edges are those, moved by its difference from r²SCAN+rVV10 in the bulk. r²SCAN+rVV10, PBEsol, LDA and RPBE, whose gaps are too small, are each self-consistent in the whole stack, as is TASK, whose gap is wider. The values with HSE06's edges keep r²SCAN+rVV10's potential and Fermi level in the stack. The polarisation is the Berry phase of the crystal that repeats the middle, and the displacement field adds the electrons' response to the film's field, by PBEsol's optical permittivity. A layer's offset is null where it lacks a fifth or more of the bulk's anions. A contact is a pair within 1.2 times the sum of its covalent radii, and isn't a bond where anions lie between two metals.", "known_errors": "These ideal interfaces miss our marks against measured ones, which are rough, oxidised and full of defects. Our 52 barriers with HSE06's edges are a mean of 0.6 eV (28%) off, counting three that we couldn't calculate as wholly wrong, and their changes between electrodes 0.47 eV (94%), with 71% of signs right. In GaN the Fermi level always came out too near the valence band, by up to 1.2 eV. In our own tests, HSE06 in the whole stack differed from its edges alone by a mean of 0.15 eV, and by up to 0.7 (25%). An electrode twice as thick moved two stacks' barriers by up to 0.07 eV (3%), and Quantum ESPRESSO matched VASP's PBEsol barriers to a mean of 0.01 eV (under 1%). The barriers' changes on switching also miss our mark. Eight are a mean of 0.7 eV (130%) from measured ones, which is worse than guessing no change. SrRuO₃'s screening length on BaTiO₃ is 2.1 and 3.4 times two measured ones. An electrode twice as thick moved two stacks' changes by 0.05 eV (14 and 10%). The four built-in voltages that we checked against measurements were a mean of 1.3 V (about 190%) off, and two had the wrong sign. These energies have no measured values to be checked against. Faces of nearly the same energy can have very different barriers, and the search can miss a lower one. Between HfO₂, Hf₀.₅Zr₀.₅O₂ and ZrO₂ on one electrode, beyond the usual shift between those films, 30% of the barriers differed by over 0.25 eV (14% of their mean), and the worst by 2.5 eV, which can reverse the change on switching. So such a difference may come from the face that was found, and not from the film or electrode.", "numerical_checks": {"polarised_upwards": "The relaxation took 4 DFT points, and left a largest force of 0.015 eV/Å. A single point with spin ended with no moment over 0.05 µB. A finer k-mesh moves PBEsol's barriers by up to 0.009 eV (0.3% of its gap), and the voltage across the film from -0.139 to -0.125 V (by 10%).", "polarised_downwards": "The relaxation took 5 DFT points, and left a largest force of 0.026 eV/Å. A single point with spin ended with moments of up to 0.27 µB, on Pt, and an energy 0.011 eV a cell lower. A finer k-mesh moves PBEsol's barriers by up to 0.016 eV (0.6% of its gap), and the voltage across the film from -1.401 to -1.414 V (by 1%). Spin moves r²SCAN+rVV10's barriers by up to 0.001 eV (0.0% of its gap), and the voltage across the film from -1.543 to -1.544 V (by 0%)."}, "doubts": ["Some of these results are doubtful; see the notes after them."], "the_film's_bulk": {"lattice": "stress-free", "atoms_in_its_cell": 12, "that_cell's_r²SCAN+rVV10_edges_A": [5.636, 5.657, 4.96], "angles_deg": [90.0, 90.0, 119.9], "gaps_eV": {"r²SCAN+rVV10": 3.28, "PBEsol": 2.8, "LDA": 2.75, "RPBE": 2.94, "TASK": 3.93, "HSE06": 4.2}, "the_polar_phase's_r²SCAN+rVV10_polarisation_across_the_film_uC_per_cm2": 106.3, "its_PBEsol_optical_permittivity": 5.7}, "the_bottom_electrode": {"crystal": "fcc Pt", "face": "Pt(111)", "r²SCAN+rVV10_bulk_a_b_c_A": [3.935, 3.935, 3.935], "principal_strains_to_fit_the_film_percent": [1.8, 1.3], "atomic_planes": 5, "atoms_in_its_first_plane": {"Pt": 4}}, "the_top_electrode": {"crystal": "rock-salt TiN", "face": "Ti-ended TiN(111)", "r²SCAN+rVV10_bulk_a_b_c_A": [4.222, 4.222, 4.222], "principal_strains_to_fit_the_film_percent": [-5.1, -5.6], "atomic_planes": 7, "atoms_in_its_first_plane": {"Ti": 4}}, "on_switching": {"about": "Each polarity has its own lowest interfaces, so these include any change in their bonding or registry, which a real electrode may not follow. The effective screening length is ε₀ times the barrier's change over the displacement field's, and is negative where that bonding outweighs the imperfect screening.", "the_bottom_electrode": {"electron_barrier_with_the_polarisation_pointing_away_less_towards_it_eV": {"r²SCAN+rVV10": -0.37, "PBEsol": -0.36, "LDA": -0.34, "RPBE": -0.36, "TASK": -0.37, "the_methods_agree_in_sign": "yes", "PBEsol_on_a_finer_k-mesh": -0.36, "r²SCAN+rVV10_with_spin": -0.37}, "r²SCAN+rVV10_effective_screening_length_A": -0.014}, "the_top_electrode": {"electron_barrier_with_the_polarisation_pointing_away_less_towards_it_eV": {"r²SCAN+rVV10": -1.04, "PBEsol": -0.9, "LDA": -0.88, "RPBE": -0.94, "TASK": -1.16, "the_methods_agree_in_sign": "yes", "PBEsol_on_a_finer_k-mesh": -0.93, "r²SCAN+rVV10_with_spin": -1.04}, "r²SCAN+rVV10_effective_screening_length_A": -0.041}, "built-in_voltage_as_the_top's_electron_barrier_less_the_bottom's_interpolated_to_no_displacement_field_V": {"r²SCAN+rVV10": -0.8, "PBEsol": -0.73, "LDA": -0.73, "RPBE": -0.73, "TASK": -0.97, "the_methods_agree_in_sign": "yes"}, "mean_of_the_two_electron_barriers_upwards_less_downwards_eV": {"r²SCAN+rVV10": 0.34, "PBEsol": 0.27, "LDA": 0.27, "RPBE": 0.29, "TASK": 0.4, "the_methods_agree_in_sign": "yes"}, "energy_polarised_upwards_less_downwards_J_per_m2": {"r²SCAN+rVV10": 2.9, "PBEsol": 2.94, "LDA": 3.02, "RPBE": 2.86, "the_methods_agree_in_sign": "yes", "PBEsol_on_a_finer_k-mesh": 2.95, "r²SCAN+rVV10_with_spin": 2.9}, "r²SCAN+rVV10_voltage_on_the_top_electrode_that_would_make_both_equally_stable_to_first_order_V": -1.29}, "polarised_upwards": {"outcome": "It stays polar, with 100% of the bulk's polarisation across its middle.", "between_the_outermost_cation_planes_A": 17.39, "barriers_at_the_bottom_and_top_eV": {"HSE06's edges on r²SCAN+rVV10's line-up": {"for_electrons": [2.22, 2.08], "for_holes": [1.99, 2.13]}, "r²SCAN+rVV10": {"for_electrons": [1.88, 1.74], "for_holes": [1.42, 1.55]}, "PBEsol": {"for_electrons": [1.57, 1.43], "for_holes": [1.24, 1.38]}, "LDA": {"for_electrons": [1.53, 1.37], "for_holes": [1.23, 1.39]}, "RPBE": {"for_electrons": [1.67, 1.55], "for_holes": [1.29, 1.41]}, "TASK": {"for_electrons": [2.37, 2.12], "for_holes": [1.57, 1.82]}, "PBEsol_on_a_finer_k-mesh": {"for_electrons": [1.56, 1.44], "for_holes": [1.25, 1.37]}}, "upward_field_in_the_film_MV_per_cm": {"r²SCAN+rVV10": -0.8, "PBEsol": -0.8, "LDA": -0.9, "RPBE": -0.7, "TASK": -1.4}, "r²SCAN+rVV10_in_the_middle": {"upward_polarisation_of_its_structure_at_no_field_uC_per_cm2": 105.9, "upward_displacement_field_uC_per_cm2": 105.5, "strain_across_the_film_percent": -0.1}, "r²SCAN+rVV10_cation_planes_from_the_bottom": {"height_A": [0.0, 2.51, 4.99, 7.46, 9.94, 12.42, 14.9, 17.39], "cations'_offset_above_their_layer's_anions_A": [0.43, 0.5, 0.5, 0.5, 0.5, 0.5, 0.49, 0.53], "that_offset_in_the_bulk_A": [0.5, 0.5, 0.5, 0.5, 0.5, 0.5, 0.5, 0.5], "states_at_the_Fermi_level_per_eV_and_cation": [0.022, 0.0038, 0.00041, 0.00011, 0.00031, 0.0014, 0.01, 0.039], "cations'_mean_Bader_charge_e": [2.23, 2.23, 2.23, 2.23, 2.23, 2.23, 2.23, 1.76]}, "r²SCAN+rVV10_interfaces": {"bottom": {"outermost_cations_to_the_electrode's_first_plane_A": 2.57, "that_plane's_buckling_A": 0.4, "outermost_non-metals'_heights_beyond_those_cations_A": {"N": [0.31, 0.49, 0.49]}, "contacts_from_the_film_to_the_electrode": [{"pair": "N–Pt", "per_nm2": 10.9, "shortest_and_mean_A": [2.09, 2.12]}, {"pair": "Sc–Pt", "per_nm2": 14.5, "shortest_and_mean_A": [2.66, 3.32]}, {"pair": "Al–Pt", "per_nm2": 21.7, "shortest_and_mean_A": [3.01, 3.05]}], "Bader_charge_of_the_electrode's_nearer_half_e_per_nm2": 0.6, "outermost_non-metals'_mean_Bader_charges_e": {"N": -1.83}, "search": "PET-MAD relaxed 192 structures, and DFT tried 4. In J/m² over the chosen one they had 0.00, 0.01, 0.24, 0.23 in r²SCAN+rVV10, roughly, and 0.00, 0.07, 0.19, 0.21 on PET-MAD."}, "top": {"outermost_cations_to_the_electrode's_first_plane_A": 2.6, "that_plane's_buckling_A": 0.23, "outermost_non-metals'_heights_beyond_those_cations_A": {"N": [-0.55, -0.55, -0.48]}, "contacts_from_the_film_to_the_electrode": [{"pair": "Sc–Ti", "per_nm2": 25.3, "shortest_and_mean_A": [2.79, 3.69]}, {"pair": "Al–Ti", "per_nm2": 21.7, "shortest_and_mean_A": [2.99, 3.01]}], "Bader_charge_of_the_electrode's_nearer_half_e_per_nm2": 0.14, "outermost_non-metals'_mean_Bader_charges_e": {"N": -2.23}, "search": "PET-MAD relaxed 192 structures, and DFT tried 4. In J/m² over the chosen one they had 0.00, 0.58, 0.59, 0.72 in r²SCAN+rVV10, roughly, and 0.00, 0.15, 0.19, 0.21 on PET-MAD."}}, "r²SCAN+rVV10_structure": {"formula": "N36Sc8Al16Ti16Pt20", "cell_A": [[5.636, 0.0, 0.0], [-2.818, 4.905, 0.0], [-0.86, 0.005, 41.235]], "only_these_atoms_are_printed": "those from 0.7 Å inside the outermost cations' planes to 3.7 Å outside", "atoms_x_y_z_A": "Pt 5.61 0.01 -2.83; Pt -1.34 2.34 -2.51; Pt 1.48 2.59 -2.51; Pt -0.19 4.90 -2.43; N -1.06 1.86 -0.49; N 1.76 3.07 -0.49; N 2.11 0.02 -0.31; Sc 5.60 0.02 -0.16; Al 0.02 3.25 0.08; Al 2.84 1.69 0.08; N 0.10 3.11 16.84; N 2.92 1.83 16.84; N 5.44 0.02 16.91; Sc 1.91 0.02 17.35; Al -0.94 1.66 17.41; Al 1.88 3.27 17.41; Ti 4.79 0.01 19.91; Ti 3.32 2.45 19.95; Ti 0.52 2.50 19.96; Ti 1.94 0.02 20.13"}}, "polarised_downwards": {"outcome": "It stays polar, with 107% of the bulk's polarisation across its middle.", "between_the_outermost_cation_planes_A": 17.53, "barriers_at_the_bottom_and_top_eV": {"HSE06's edges on r²SCAN+rVV10's line-up": {"for_electrons": [2.58, 1.04], "for_holes": [1.75, 3.29]}, "r²SCAN+rVV10": {"for_electrons": [2.25, 0.7], "for_holes": [1.17, 2.72]}, "PBEsol": {"for_electrons": [1.93, 0.53], "for_holes": [1.01, 2.41]}, "LDA": {"for_electrons": [1.87, 0.5], "for_holes": [1.01, 2.39]}, "RPBE": {"for_electrons": [2.03, 0.61], "for_holes": [1.05, 2.47]}, "TASK": {"for_electrons": [2.74, 0.95], "for_holes": [1.33, 3.11]}, "PBEsol_on_a_finer_k-mesh": {"for_electrons": [1.92, 0.51], "for_holes": [1.01, 2.42]}, "r²SCAN+rVV10_with_spin": {"for_electrons": [2.25, 0.7], "for_holes": [1.17, 2.72]}}, "upward_field_in_the_film_MV_per_cm": {"r²SCAN+rVV10": -8.8, "PBEsol": -8.0, "LDA": -7.8, "RPBE": -8.1, "TASK": -10.2}, "r²SCAN+rVV10_in_the_middle": {"upward_polarisation_of_its_structure_at_no_field_uC_per_cm2": -114.1, "upward_displacement_field_uC_per_cm2": -118.5, "strain_across_the_film_percent": 1.0}, "r²SCAN+rVV10_cation_planes_from_the_bottom": {"height_A": [0.0, 2.55, 5.05, 7.55, 10.05, 12.57, 15.06, 17.53], "cations'_offset_above_their_layer's_anions_A": [-0.6, -0.55, -0.54, -0.55, -0.55, -0.54, -0.54, -0.64], "that_offset_in_the_bulk_A": [-0.5, -0.5, -0.5, -0.5, -0.5, -0.5, -0.5, -0.5], "states_at_the_Fermi_level_per_eV_and_cation": [0.02, 0.0086, 0.00065, 0.00025, 9.7e-05, 0.00078, 0.007, 0.068], "cations'_mean_Bader_charge_e": [2.18, 2.23, 2.23, 2.23, 2.23, 2.23, 2.23, 2.15]}, "r²SCAN+rVV10_interfaces": {"bottom": {"outermost_cations_to_the_electrode's_first_plane_A": 2.4, "that_plane's_buckling_A": 0.09, "outermost_non-metals'_heights_beyond_those_cations_A": {"N": [-0.65, -0.65, -0.5]}, "contacts_from_the_film_to_the_electrode": [{"pair": "Al–Pt", "per_nm2": 7.2, "shortest_and_mean_A": [2.51, 2.53]}, {"pair": "Sc–Pt", "per_nm2": 14.5, "shortest_and_mean_A": [2.69, 3.11]}], "Bader_charge_of_the_electrode's_nearer_half_e_per_nm2": -5.48, "outermost_non-metals'_mean_Bader_charges_e": {"N": -2.18}, "search": "PET-MAD relaxed 192 structures, and DFT tried 4. In J/m² over the chosen one they had 0.00, 0.02, 0.01, 0.26 in r²SCAN+rVV10, roughly, and 0.00, 0.01, 0.03, 0.30 on PET-MAD."}, "top": {"outermost_cations_to_the_electrode's_first_plane_A": 2.47, "that_plane's_buckling_A": 0.08, "outermost_non-metals'_heights_beyond_those_cations_A": {"N": [0.23, 0.84, 0.86]}, "contacts_from_the_film_to_the_electrode": [{"pair": "N–Ti", "per_nm2": 25.3, "shortest_and_mean_A": [2.2, 2.3]}, {"pair": "Al–Ti", "per_nm2": 14.5, "shortest_and_mean_A": [2.64, 2.87]}, {"pair": "Sc–Ti", "per_nm2": 14.5, "shortest_and_mean_A": [2.7, 3.18]}], "Bader_charge_of_the_electrode's_nearer_half_e_per_nm2": 6.05, "outermost_non-metals'_mean_Bader_charges_e": {"N": -2.18}, "search": "Of 192 structures relaxed on PET-MAD, no other was distinct and low enough to try in DFT."}}, "r²SCAN+rVV10_structure": {"formula": "N36Sc8Al16Pt20Ti16", "cell_A": [[5.636, 0.0, 0.0], [-2.818, 4.905, 0.0], [-0.056, 2.597, 41.084]], "only_these_atoms_are_printed": "those from 0.7 Å inside the outermost cations' planes to 3.7 Å outside", "atoms_x_y_z_A": "Pt -0.28 4.77 -2.46; Pt 2.55 4.76 -2.40; Pt 1.14 2.31 -2.39; Pt 3.97 2.33 -2.37; Sc 3.70 0.01 -0.03; Al 3.77 3.23 0.00; Al 0.95 1.67 0.03; N -2.67 4.90 0.50; N 2.74 1.77 0.65; N -0.08 3.14 0.65; Sc 0.10 0.01 17.53; Al 2.86 1.68 17.54; Al 0.04 3.25 17.54; N 3.67 0.01 17.76; N -1.71 3.13 18.37; N 1.11 1.80 18.40; Ti 3.89 0.02 19.95; Ti -0.34 2.40 20.01; Ti 2.50 2.49 20.02; Ti 1.09 0.01 20.03; N 1.07 3.29 21.18; N 2.51 0.84 21.19; N -0.32 0.80 21.21; N -1.72 3.29 21.23"}}, "notes_on_the_results": {"doubts": ["The top electrode is strained by up to 5.6%."]}, "run_times": ["r²SCAN+rVV10 relaxation of the film's bulk crystal in VASP (12 atoms): 1,844 s on 32 vCPUs (AMD EPYC).", "r²SCAN+rVV10, PBEsol, LDA, RPBE, TASK band edges of the film's bulk crystal in VASP (12 atoms): 82 s on 32 vCPUs (Intel Xeon).", "HSE06 band edges of the film's bulk crystal in VASP (12 atoms): 927 s on 32 vCPUs (AMD EPYC).", "r²SCAN+rVV10 Berry phases and PBEsol optical permittivity of the film's bulk crystal in VASP (12 atoms): 672 s on 32 vCPUs (AMD EPYC).", "r²SCAN+rVV10 relaxation of an electrode's bulk crystal in VASP, 2 runs (4 to 8 atoms): 309 to 752 s each on 16 vCPUs (AMD EPYC).", "search for an interface's structure with the learned potential PET-MAD, 4 runs (44 to 52 atoms): 140 to 263 s each on 32 vCPUs (AMD EPYC, Intel Xeon).", "first relaxation of a capacitor with the learned potential PET-MAD, 13 runs (56 to 96 atoms): 14 to 23 s each on 8 vCPUs (AMD EPYC, Intel Xeon).", "r²SCAN+rVV10 relaxation of a capacitor in VASP, with steps from PET-MAD, 13 runs (56 to 96 atoms): 666 to 2,989 s each on 32 vCPUs (AMD EPYC, Intel Xeon).", "search for the contact between two electrodes with the learned potential PET-MAD (48 atoms): 41 s on 32 vCPUs (AMD EPYC).", "r²SCAN+rVV10 single point of a capacitor in VASP, with Bader charges by critic2, 2 runs (96 atoms): 956 to 1,118 s each on 32 vCPUs (AMD EPYC).", "PBEsol, LDA, RPBE single points of a capacitor in VASP, 2 runs (96 atoms): 1,077 to 1,642 s each on 32 vCPUs (AMD EPYC).", "PBEsol single point of a capacitor in VASP, 2 runs (96 atoms): 1,089 to 1,108 s each on 32 vCPUs (AMD EPYC, Intel Xeon).", "r²SCAN+rVV10 single point of a capacitor with spin in VASP, 2 runs (96 atoms): 3,336 to 3,507 s each on 32 vCPUs (AMD EPYC).", "TASK single point of a capacitor in VASP, 2 runs (96 atoms): 1,011 to 1,051 s each on 32 vCPUs (AMD EPYC).", "r²SCAN+rVV10 band edges and Berry phase of a crystal that repeats the film's middle in VASP, 2 runs (12 atoms): 90 to 106 s each on 32 vCPUs (AMD EPYC, Intel Xeon)."]}